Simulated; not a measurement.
{"formula": "ZrCoCuIn", "space_group": "F-43m", "property": "magnetic ground state among collinear orders", "method": {"name": "r²SCAN", "program": "dft", "known_error": "On metals of V to Ni other than oxides and halides in our tests, it told rightly whether a magnet has a net moment or is an antiferromagnet in 82 of 96, made strong magnets' net moments 14% too large on average, and gave moments to 13 of 22 that have no magnetic order. Its competing phases and elements may have used any of our builds. Put on one zero, their energies agreed within 0.13 meV per atom in nine of ten, but about one magnetic run in fifty ended in another state."}, "notes": ["The moments are spins alone, and a site's is that within a sphere whose radius is about 0.4 of its atom's shortest bond.", "r²SCAN puts the magnetic metals Cr, Fe and Co too low in energy beside many of their compounds, so one that has been made can seem unstable, most of all where that element is among its competing phases.", "Plain r²SCAN's moments in the antiferromagnetic metals that we tested were about right where the measured ones are large, but 1 to 2 μB too high where those are about 2 μB or less. Plain r²SCAN also gives moments, small or large, to many metals that have no magnetic order."], "caution": "Some of these results are doubtful; see the notes after them.", "values": {"magnetic_order": "antiferromagnetic", "kind_of_order_is_decided_in_this_method": true, "net_moment_μB_per_formula_unit": 0.0, "site_moments_μB": {"Zr": [0.05, -0.05], "Co": [1.61, -1.61]}, "list_of_orders": [{"order": "the ground state's order (spins opposed in half of the Co–Co pairs at 4.50 Å and all at 6.37 Å)", "energy_meV_per_magnetic_atom": -43}, {"order": "spins opposed in 2/3 of the Co–Co pairs at 4.50 Å and 1/3 at 6.37 Å", "energy_meV_per_magnetic_atom": -33}, {"order": "spins opposed in 2/3 of the Co–Co pairs at 4.50 Å and none at 6.37 Å", "energy_meV_per_magnetic_atom": -13.9}, {"order": "parallel spins", "energy_meV_per_magnetic_atom": 0}]}, "structure": {"cell": {"a": 6.364}, "sites": [["Zr", "4a", 0, 0, 0], ["Co", "4c", 0.25, 0.25, 0.25], ["Cu", "4d", 0.75, 0.75, 0.75], ["In", "4b", 0.5, 0.5, 0.5]], "relaxed_in": "r²SCAN", "starting_structure": "a calculated one from the Open Quantum Materials Database"}, "ground_state": {"method": "r²SCAN", "program": "dft", "energy_above_hull_meV_per_atom": 35}, "notes_on_the_results": {"notes": ["By their coarse meshes of k-points, the list's energies can be several meV off.", "Spins are opposed in half of the Co–Co pairs at 4.50 Å and in all at 6.36 Å. The spins form alternating (111) layers, 3.7 Å apart.", "This is the lowest state found from five collinear starts. The list's distances and energies, per Co, are from rougher runs with fewer k-points, on the structure relaxed from parallel spins. With the two compared states relaxed and with the full k-points, this state lies 41 meV per Co below parallel spins. The list leaves out the state without moments, which lies at +360.", "In its magnetic order, a distortion strains the crystal by up to 0.2% and shifts atoms by up to 0.01 Å, which is averaged out in the structure that is given."]}}